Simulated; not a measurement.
{"formula": "Ca2MoO4", "space_group": "Pbca", "property": "a calculation that gave no result", "of": {"calculation": "magnetocrystalline anisotropy", "settings": {"functional": "r2SCAN", "self-consistent": false}}, "method": {"name": "magnetocrystalline anisotropy, for the crystal as relaxed in r²SCAN+U (U = 2.7 eV on Mo)", "program": "dft"}, "notes": ["The remaining notes are on the crystal's structure and ground state.", "The gap in r²SCAN+U may be too narrow, but a U on Mo or W can also open a gap in a crystal that is really a metal.", "r²SCAN+U can choose the wrong magnetic order, or give one to a crystal that really has none."], "structure": {"cell": {"a": 5.575, "b": 5.692, "c": 11.647}, "sites": [["Ca", "8c", 0.0089, 0.0553, 0.35], ["Mo", "4a", 0, 0, 0], ["O", "8c", 0.0875, 0.0356, 0.8334], ["O", "8c", 0.1971, 0.2103, 0.5333]], "relaxed_in": "r²SCAN+U (U = 2.7 eV on Mo)", "starting_structure": "a calculated one from the Alexandria database"}, "ground_state": {"method": "r²SCAN+U", "program": "dft", "energy_above_hull_meV_per_atom": 22, "magnetic_order": "antiferromagnetic"}, "notes_on_the_results": {"notes": ["The anisotropy is not settled, since the spins' response to spin–orbit coupling could not be solved in second variation. Self-consistent runs, which don't need that response, weren't made."]}, "run_times": {"this_calculation": ["r²SCAN single point with force-theorem magnetic anisotropy, stopped by an error (28 atoms, 24 k-points, spin-polarised): 53 s on 16 vCPUs (Intel Xeon).", "r²SCAN single point (28 atoms, 24 k-points, spin-polarised): 69 s on 4 vCPUs (AMD EPYC).", "r²SCAN single point (28 atoms, 75 k-points, spin-polarised): 73 s on 16 vCPUs (Intel Xeon).", "pymatgen, Ewald sums of magnetic dipoles: 2 s on 4 vCPUs (AMD EPYC).", "Together these used 38 vCPU-minutes."]}}